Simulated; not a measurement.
{"material": "amorphous Al₆₇B₃₃ oxide", "family": "silicate glasses and oxynitrides", "design": {"base": "Al", "second": "B", "second_percent": 33, "third": null, "third_percent": 0, "fourth": null, "fourth_percent": 0, "nitrogen": 0}, "nominal_atomic_percent": {"Al": 26.8, "B": 13.2, "O": 60.0}, "method": "One cell of this glass, which learned potentials quenched from the melt and DFT then relaxed. One cell's values scatter about the glass's. Springs kept the hot anions from pairing. So fast a quench leaves more disorder than a real glass has, and the composition may really crystallise or unmix. VASP then calculated the cells in r²SCAN+rVV10 at one k-point, without spin. A cell counts as relaxed if no force is over 0.15 eV/Å. A learned potential proposes how the ions follow a strain or a field, and directions in which it slides are pinned. That can leave one cell's modulus a fifth too high. The moduli are Voigt's averages, an upper bound. Neighbours are counted within 1.32 times the cation's usual distance to its three nearest anions, and their means are over the cations. The mean bond length averages each kind of bond's median. The formation energy is from the elements' crystals and molecules, whose runs had their own cutoff and k-meshes, with no correction. The electrons' responses are plain r²SCAN's. The spectrum is of independent electrons on a finer mesh, with the empty bands raised by HSE06's shift. Tauc's line is fitted where α is 30,000 to 200,000 per cm, and no gap is given where it ends well below the cells' lowest transitions. The index is at 633 nm, from ε∞ in a finite field, with that spectrum's dispersion.", "check_against_measurements": {"summary": "Against measurements on dense films and bulk glasses of oxides and oxynitrides, this method's mean error, and its root-mean-square error in a change, were: density 1% low and 5% (45 cases); Young's modulus 18% low and 21% (29 cases); index 1% high and 3% (34 cases); dielectric constant κ 3% low and 37% (76 cases); Tauc gap 13% low and 23% (31 cases, and 1 with no value). Over amorphous materials of all sorts, they were 1% high and 2% for 50 bond lengths, and 1% high and 13% for 53 coordination numbers. No formation energy or thermal conductivity was compared.", "properties": {"density": {"bar": "met", "least_change_taken_as_resolved": "12%"}, "Young's modulus": {"bar": "missed, with an error in a change of 21% (23% among films), against a bar of 11% and 64% for predicting no change", "least_change_taken_as_resolved": "26%"}, "refractive index": {"bar": "missed, with an error in a change of 4.1% among films, against a bar of 3.5% and 19% for predicting no change", "least_change_taken_as_resolved": "7%"}, "dielectric constant κ": {"bar": "missed, with an error in a change of 37% (45% among films), against a bar of 15% and 90% for predicting no change", "least_change_taken_as_resolved": "57%"}, "Tauc gap": {"bar": "missed, with an error in a change of 23%, against a bar of 9% and 39% for predicting no change", "least_change_taken_as_resolved": "26%"}, "mean bond length": {"bar": "missed, with an error in a change of 2.7% among films, against a bar of 2% and 22% for predicting no change", "least_change_taken_as_resolved": "4%"}, "mean coordination number": {"bar": "missed, with an error in a change of 13% (15% among films), against a bar of 10% and 69% for predicting no change", "least_change_taken_as_resolved": "17%"}}}, "atoms_in_the_cell": {"Al": 27, "B": 13, "O": 60}, "density_g_per_cm3": 2.719, "youngs_modulus_gpa": 105.235, "mean_coordination": 3.95, "mean_bond_length_angstrom": 1.687, "formation_energy_ev_per_atom": -2.974, "static_dielectric_constant": 6.595, "refractive_index": 1.606, "tauc_gap_ev": 6.177, "bulk_modulus_gpa": 80.869, "shear_modulus_gpa": 41.008, "electronic_dielectric_constant": 2.544, "hse06_gap_between_levels_at_gamma_ev": 5.712, "failures": [], "structure_from_the_learned_potential": {"cubic_cell_side_angstrom": 10.391, "positions_angstrom": {"Al": [[6.565, 6.138, 0.662], [7.146, 7.654, 6.968], [9.304, 9.601, 1.376], [0.019, 8.236, 3.994], [3.685, 1.831, 4.018], [9.83, 0.448, 6.128], [6.531, 8.749, 1.256], [3.934, 7.423, 7.9], [4.996, 2.207, 0.821], [8.932, 2.91, 4.618], [7.647, 0.126, 8.425], [2.398, 7.011, 4.196], [4.918, 8.303, 5.626], [1.205, 6.713, 8.617], [8.247, 1.968, 0.383], [0.089, 2.26, 2.047], [0.059, 9.543, 8.846], [0.94, 5.607, 1.995], [6.479, 1.648, 2.997], [8.525, 5.96, 4.931], [5.4, 6.266, 3.46], [2.633, 4.7, 6.562], [1.797, 9.114, 6.52], [7.099, 3.271, 8.345], [1.856, 9.93, 2.136], [7.843, 9.171, 4.186], [6.762, 1.275, 5.859]], "B": [[8.912, 5.584, 7.791], [8.963, 4.65, 0.999], [3.516, 9.576, 3.738], [2.853, 4.713, 0.44], [7.99, 8.566, 9.702], [5.042, 4.31, 9.989], [2.793, 8.206, 10.254], [5.072, 3.068, 6.235], [6.49, 4.332, 3.69], [1.827, 4.016, 4.022], [4.126, 10.128, 0.679], [1.73, 3.571, 8.937], [1.407, 1.295, 10.32]], "O": [[5.746, 3.246, 9.545], [1.677, 7.467, 10.19], [9.831, 1.929, 3.571], [7.85, 9.218, 2.343], [8.333, 6.352, 6.691], [4.93, 2.013, 5.322], [1.053, 4.004, 2.863], [6.516, 0.165, 7.133], [10.137, 5.866, 8.238], [9.406, 0.914, 1.09], [4.217, 6.91, 4.567], [7.307, 9.834, 10.112], [1.731, 3.612, 7.613], [3.511, 8.703, 6.726], [5.467, 7.219, 7.123], [5.925, 7.112, 2.032], [9.36, 3.296, 0.978], [9.419, 8.774, 10.143], [9.404, 9.602, 4.916], [6.353, 2.929, 6.78], [1.423, 2.544, 9.78], [0.966, 6.839, 3.158], [7.857, 8.474, 8.3], [4.077, 0.932, 0.079], [2.107, 5.164, 4.846], [2.891, 9.346, 0.734], [6.873, 5.511, 4.343], [2.849, 8.546, 3.146], [5.354, 4.543, 2.991], [7.187, 3.143, 3.814], [9.348, 0.056, 7.828], [5.119, 9.696, 1.456], [6.742, 8.319, 5.341], [7.327, 7.573, 0.088], [4.763, 1.984, 2.633], [1.5, 1.266, 1.366], [2.434, 2.905, 4.447], [6.971, 0.492, 4.209], [7.876, 1.874, 9.065], [4.578, 9.627, 4.509], [5.329, 5.597, 9.93], [1.34, 8.029, 5.217], [7.62, 4.829, 0.995], [8.103, 4.654, 8.341], [1.156, 0.289, 6.282], [6.743, 1.903, 1.268], [2.643, 6.22, 7.562], [8.574, 1.771, 5.925], [2.083, 4.745, 9.683], [2.641, 5.477, 1.482], [2.836, 0.375, 3.43], [9.398, 4.511, 4.928], [1.161, 0.178, 9.666], [0.958, 8.369, 7.911], [8.844, 7.402, 4.032], [4.256, 4.059, 6.524], [3.979, 3.802, 0.403], [0.265, 9.282, 2.463], [3.903, 8.043, 9.508], [9.888, 5.61, 1.064]]}}, "structure_relaxed_by_dft": {"cubic_cell_side_angstrom": 10.376, "positions_angstrom": {"Al": [[6.539, 6.135, 0.663], [7.148, 7.64, 6.951], [9.293, 9.591, 1.389], [0.019, 8.225, 4.0], [3.676, 1.831, 4.002], [9.818, 0.443, 6.125], [6.514, 8.746, 1.246], [3.942, 7.415, 7.907], [4.994, 2.213, 0.806], [8.925, 2.893, 4.614], [7.63, 0.118, 8.41], [2.391, 6.997, 4.188], [4.915, 8.292, 5.633], [1.216, 6.692, 8.626], [8.24, 1.96, 0.374], [0.097, 2.278, 2.045], [0.065, 9.526, 8.845], [0.935, 5.622, 1.972], [6.465, 1.637, 2.985], [8.524, 5.944, 4.917], [5.396, 6.259, 3.467], [2.635, 4.707, 6.548], [1.801, 9.101, 6.522], [7.097, 3.263, 8.324], [1.848, 9.927, 2.148], [7.83, 9.151, 4.175], [6.746, 1.263, 5.843]], "B": [[8.908, 5.575, 7.782], [8.939, 4.652, 0.996], [3.521, 9.547, 3.731], [2.855, 4.715, 0.447], [7.987, 8.54, 9.689], [5.031, 4.306, 9.954], [2.786, 8.195, 10.266], [5.062, 3.067, 6.22], [6.48, 4.316, 3.686], [1.804, 4.014, 3.999], [4.113, 10.125, 0.671], [1.726, 3.58, 8.92], [1.408, 1.301, 10.301]], "O": [[5.737, 3.24, 9.515], [1.674, 7.441, 10.204], [9.834, 1.916, 3.571], [7.834, 9.205, 2.338], [8.332, 6.338, 6.671], [4.914, 2.008, 5.307], [1.027, 4.008, 2.835], [6.504, 0.144, 7.114], [10.136, 5.855, 8.225], [9.398, 0.912, 1.088], [4.208, 6.895, 4.579], [7.285, 9.818, 10.094], [1.725, 3.621, 7.592], [3.512, 8.694, 6.736], [5.47, 7.21, 7.126], [5.898, 7.11, 2.032], [9.338, 3.294, 0.974], [9.412, 8.767, 10.143], [9.384, 9.584, 4.918], [6.344, 2.915, 6.767], [1.419, 2.559, 9.773], [0.948, 6.83, 3.159], [7.859, 8.443, 8.287], [4.07, 0.94, 0.058], [2.094, 5.162, 4.832], [2.873, 9.347, 0.744], [6.872, 5.501, 4.333], [2.844, 8.52, 3.138], [5.334, 4.533, 2.998], [7.181, 3.124, 3.807], [9.334, 0.043, 7.822], [5.104, 9.692, 1.455], [6.734, 8.292, 5.322], [7.316, 7.557, 0.096], [4.752, 1.976, 2.616], [1.497, 1.27, 1.366], [2.419, 2.902, 4.41], [6.96, 0.483, 4.197], [7.871, 1.866, 9.043], [4.583, 9.603, 4.506], [5.312, 5.597, 9.903], [1.343, 8.02, 5.218], [7.593, 4.832, 1.023], [8.081, 4.657, 8.338], [1.161, 0.291, 6.269], [6.738, 1.902, 1.26], [2.652, 6.217, 7.56], [8.561, 1.759, 5.922], [2.082, 4.758, 9.67], [2.646, 5.479, 1.492], [2.835, 0.369, 3.43], [9.394, 4.492, 4.928], [1.17, 0.19, 9.632], [0.97, 8.352, 7.917], [8.83, 7.389, 4.019], [4.255, 4.071, 6.499], [3.973, 3.798, 0.396], [0.263, 9.272, 2.476], [3.899, 8.04, 9.514], [9.873, 5.609, 1.035]]}}, "run_times": ["melt and quench on the learned potential PET-MAD-S 1.6 (with VASP's single points, to correct its pressure), 6 runs (100 atoms): 5,980 to 6,864 s each on 4 vCPUs (AMD EPYC).", "r²SCAN+rVV10 relaxation in VASP, 6 runs (100 atoms): 182 to 390 s each on 16 vCPUs (AMD EPYC, Intel Xeon).", "r²SCAN response to a field in VASP, 4 runs (100 atoms): 573 to 1,222 s each on 16 vCPUs (AMD EPYC, Intel Xeon).", "r²SCAN+rVV10 force constants in VASP, 4 runs (100 atoms): 422 to 550 s each on 16 vCPUs (AMD EPYC).", "r²SCAN+rVV10 elastic constants in VASP, 6 runs (100 atoms): 522 to 1,308 s each on 16 vCPUs (AMD EPYC, Intel Xeon).", "HSE06 levels in VASP, 4 runs (100 atoms): 81 to 898 s each on 16 vCPUs (AMD EPYC, Intel Xeon).", "r²SCAN optical spectrum in VASP, 4 runs (100 atoms): 293 to 679 s each on 16 vCPUs (AMD EPYC)."]}